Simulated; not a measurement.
{"formula": "HfB2", "space_group": "P6/mmm", "property": "the formation energy and the cohesive energy", "method": {"name": "the RPA on formation and cohesion, starting from the crystal as relaxed in r²SCAN", "program": "VASP 6.6.1", "as_run": ["VASP calculated the energy by the RPA, with exact exchange, on r²SCAN's orbitals, for the structure that r²SCAN relaxed, and moved no atom."], "by_quantity": ["formation energy, cohesive energy: RPA"], "in_general": "Exact exchange plus correlation in the random-phase approximation (RPA), on r²SCAN's orbitals, for the relaxed crystal, its elements and most free atoms, without vibrations. It takes metals and magnets. In our tests it missed 41 measured formation enthalpies by 0.05 eV per atom on average, and r²SCAN by 0.07. Twelve light insulators' cohesive energies were 0.1 to 0.4 eV per atom below the measurements in Goldzak et al. (2022). VASP gives the exchange and correlation energies. In a second check, our DFT code repeats them for the crystal and most elements, but no free atom. Our own scripts combine and extrapolate runs with several cutoffs, k-meshes, boxes and frozen cores.", "caveats": ["The error is judged from the changes with the k-mesh and from tests against a second program. The cohesive energy's error also has an allowance for the free atoms, which is largest, and partly a guess, for an open d shell. Both errors leave out the RPA's own error.", "The RPA's orbitals, r²SCAN's and not PBEsol's, were chosen here partly because they matched measured energies and volumes slightly better, in tests that may have included this crystal."]}, "notes": ["VASP calculated the energy by the RPA, with exact exchange, on r²SCAN's orbitals, for the structure that r²SCAN relaxed, and moved no atom.", "The error is judged from the changes with the k-mesh and from tests against a second program. The cohesive energy's error also has an allowance for the free atoms, which is largest, and partly a guess, for an open d shell. Both errors leave out the RPA's own error. The calculations went as far as 150 k-points for HfB₂."], "structure": {"cell": {"a": 3.136, "c": 3.479}, "sites": [["Hf", "1a", 0, 0, 0], ["B", "2d", "1/3", "2/3", 0.5]], "relaxed_in": "r²SCAN", "starting_structure": "a measured one from the Crystallography Open Database"}, "values": {"formation_energy_by_the_RPA_in_eV_per_atom": -1.03, "cohesive_energy_by_the_RPA_in_eV_per_atom": 6.87}, "notes_on_the_results": {"notes": ["Formation energy by the RPA: −1.03 ± 0.03 eV per atom, from hcp Hf (space group P6_3/mmc) and α-rhombohedral B (space group R-3m), whose energies were found beforehand. Solid Hf and B are as r²SCAN+rVV10 relaxed them.", "r²SCAN itself gives a formation energy of −1.070 eV per atom.", "Cohesive energy by the RPA: 6.87 ± 0.10 eV per atom, from free atoms, without zero-point motion. For comparison, it gives 6.3 ± 0.3 for hcp Hf and 5.59 for α-rhombohedral B, in eV per atom.", "r²SCAN itself gives a cohesive energy of 7.32 eV per atom. On the same structure as the RPA, exact exchange alone gives 4.8 eV per atom. All of these leave out spin–orbit coupling, which lowers a free atom of Hf, whose shell is open. That alone would make a measured cohesive energy lower."], "on_the_method": {"uncertainty_of_the_calculation": {"formation energy": "0.03 eV per atom", "cohesive energy": "0.1 eV per atom"}}}, "run_times": {"this_calculation": ["Choice of k-meshes: 1 s on 4 vCPUs (Intel Xeon).", "VASP, r²SCAN ground state (3 atoms, 18×18×18 k-mesh): 46 s on 16 vCPUs (AMD EPYC).", "VASP, RPA@r²SCAN total energy with its ground state (3 atoms, 3×3×3 k-mesh, 400 eV cutoff, all bands, 267 eV response cutoff): 33 s on 16 vCPUs (AMD EPYC).", "VASP, RPA@r²SCAN total energy at reduced cutoffs with its ground state, 3 runs (3 atoms, 320 eV cutoff, bands to 220 eV, 150 eV response cutoff): from 29 s (4×4×4 k-mesh) to 82 s (150 k-points) on 16 vCPUs (AMD EPYC), summing to 2.4 min.", "Together these used 59 vCPU-minutes."]}}